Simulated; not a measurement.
{"series": "H that leaves one passivated site, to end in a back bond (at H124, a dangling bond on Si, backed by three Si (a centre of the Pb family)) in a stack of SiO₂ on strained Si₀.₇₅Ge₀.₂₅(110), by the charge", "what_changes": "the charge", "about": "These values are gathered from the members' own records, and the series may have further members that aren't given here. A pair of members is compared in the methods that have both. The methods disagree on it if two put it in opposite orders, each by more than any stated margin, and it's otherwise too close to tell if one is within that margin. Signs are counted likewise. A percentage is null where the mean size is within the margin. Agreement between methods doesn't show that they're right.", "quantities": [{"quantity": "the barrier from the start, in eV", "methods_and_checks": ["Plane-wave PAW DFT, with waves that fade out about a cutoff of 510 eV and end at 561, the one k-point (¼, ¼, ¼) and 0.01 eV of Gaussian smearing. A learned potential proposed each route, and r²SCAN and HSE06 each relaxed its ends and its elastic band, unless a member's note says otherwise. The other hybrids are single points on HSE06's path, and the other functionals on r²SCAN's. Each member has its own lowest route, so the partner atoms can differ, as well as what the series changes. A route has a start and an end. Each is this route's own local minimum, with the reactants or the products side by side, and their lowest form can lie well under it. Against 10 measured activation energies of H₂'s reaction with dangling bonds and of the H's loss, with zero-point terms, HSE06 was 0.35 eV off on average (16% of their size). That missed our marks, but beat predicting no change between like cases. The others' mean misses were: HISS 0.36 eV (17%), r²SCAN 0.39 eV (18%). At the Si and Ge of a channel, its barriers counted from H₂ in the gas were on average 0.33 eV too low (21%), and its energies to free an H atom 0.48 eV too high (18%). Some of the measured barriers count from H₂ dissolved in the oxide, which could move that first error by 0.1 eV (6%) either way. Those are all in Si, SiGe, SiC or SiO₂, and no other material's, passivant's or step's energy was checked."], "members": [{"member": "−1", "note": "It breaks Si8–Si9. It forms Si9–H232. In r²SCAN the end lies under 0.03 eV below the top, and so is hardly a minimum. The hybrids' values are single points on r²SCAN's path. In HSE06, HISS and r²SCAN throughout the step a carrier stays in the stack's own bands, or on atoms further from the site, so the reacting atoms have another charge than the cell's, and the energies have no correction.", "HSE06": 1.99, "HISS": 2.15, "r²SCAN": 1.92}, {"member": "no added charge", "note": "It breaks Si8–Si9. It forms Si9–H232. In HSE06 and r²SCAN the end lies under 0.03 eV below the top, and so is hardly a minimum.", "HSE06": 1.99, "HISS": 2.16, "r²SCAN": 1.92, "RPBE": 1.85}], "agreement": {"margin": 0.05, "all methods": {"on_each_member's_sign": {"agree": 2, "disagree": 0}, "on_each_pair's_order": {"agree": 0, "disagree": 0, "too_close_to_tell": 1}}, "HISS against HSE06": {"on_each_member's_sign": {"agree": 2, "disagree": 0}, "on_each_pair's_order": {"agree": 0, "disagree": 0, "too_close_to_tell": 1}, "mean_difference": 0.165, "mean_absolute_difference_as_percent_of_the_mean_size": 8.3, "mean_absolute_difference_in_changes_between_members_as_percent_of_their_mean_size": null}, "r²SCAN against HSE06": {"on_each_member's_sign": {"agree": 2, "disagree": 0}, "on_each_pair's_order": {"agree": 0, "disagree": 0, "too_close_to_tell": 1}, "mean_difference": -0.07, "mean_absolute_difference_as_percent_of_the_mean_size": 3.5, "mean_absolute_difference_in_changes_between_members_as_percent_of_their_mean_size": null}}}, {"quantity": "the reverse barrier, in eV", "methods_and_checks": ["Plane-wave PAW DFT, with waves that fade out about a cutoff of 510 eV and end at 561, the one k-point (¼, ¼, ¼) and 0.01 eV of Gaussian smearing. A learned potential proposed each route, and r²SCAN and HSE06 each relaxed its ends and its elastic band, unless a member's note says otherwise. The other hybrids are single points on HSE06's path, and the other functionals on r²SCAN's. Each member has its own lowest route, so the partner atoms can differ, as well as what the series changes. A route has a start and an end. Each is this route's own local minimum, with the reactants or the products side by side, and their lowest form can lie well under it. Against 10 measured activation energies of H₂'s reaction with dangling bonds and of the H's loss, with zero-point terms, HSE06 was 0.35 eV off on average (16% of their size). That missed our marks, but beat predicting no change between like cases. The others' mean misses were: HISS 0.36 eV (17%), r²SCAN 0.39 eV (18%). At the Si and Ge of a channel, its barriers counted from H₂ in the gas were on average 0.33 eV too low (21%), and its energies to free an H atom 0.48 eV too high (18%). Some of the measured barriers count from H₂ dissolved in the oxide, which could move that first error by 0.1 eV (6%) either way. Those are all in Si, SiGe, SiC or SiO₂, and no other material's, passivant's or step's energy was checked."], "members": [{"member": "−1", "note": "It breaks Si8–Si9. It forms Si9–H232. In r²SCAN the end lies under 0.03 eV below the top, and so is hardly a minimum. The hybrids' values are single points on r²SCAN's path. In HSE06, HISS and r²SCAN throughout the step a carrier stays in the stack's own bands, or on atoms further from the site, so the reacting atoms have another charge than the cell's, and the energies have no correction.", "HSE06": 0.0, "HISS": 0.01, "r²SCAN": 0.0}, {"member": "no added charge", "note": "It breaks Si8–Si9. It forms Si9–H232. In HSE06 and r²SCAN the end lies under 0.03 eV below the top, and so is hardly a minimum.", "HSE06": 0.01, "HISS": 0.03, "r²SCAN": 0.0, "RPBE": 0.0}], "agreement": {"margin": 0.05, "all methods": {"on_each_member's_sign": {"agree": 0, "disagree": 0, "too_close_to_tell": 2}, "on_each_pair's_order": {"agree": 0, "disagree": 0, "too_close_to_tell": 1}}, "HISS against HSE06": {"on_each_member's_sign": {"agree": 0, "disagree": 0, "too_close_to_tell": 2}, "on_each_pair's_order": {"agree": 0, "disagree": 0, "too_close_to_tell": 1}, "mean_difference": 0.015, "mean_absolute_difference_as_percent_of_the_mean_size": null, "mean_absolute_difference_in_changes_between_members_as_percent_of_their_mean_size": null}, "r²SCAN against HSE06": {"on_each_member's_sign": {"agree": 0, "disagree": 0, "too_close_to_tell": 2}, "on_each_pair's_order": {"agree": 0, "disagree": 0, "too_close_to_tell": 1}, "mean_difference": -0.005, "mean_absolute_difference_as_percent_of_the_mean_size": null, "mean_absolute_difference_in_changes_between_members_as_percent_of_their_mean_size": null}}}, {"quantity": "the reaction energy, in eV", "methods_and_checks": ["Plane-wave PAW DFT, with waves that fade out about a cutoff of 510 eV and end at 561, the one k-point (¼, ¼, ¼) and 0.01 eV of Gaussian smearing. A learned potential proposed each route, and r²SCAN and HSE06 each relaxed its ends and its elastic band, unless a member's note says otherwise. The other hybrids are single points on HSE06's path, and the other functionals on r²SCAN's. Each member has its own lowest route, so the partner atoms can differ, as well as what the series changes. A route has a start and an end. Each is this route's own local minimum, with the reactants or the products side by side, and their lowest form can lie well under it. Against 10 measured activation energies of H₂'s reaction with dangling bonds and of the H's loss, with zero-point terms, HSE06 was 0.35 eV off on average (16% of their size). That missed our marks, but beat predicting no change between like cases. The others' mean misses were: HISS 0.36 eV (17%), r²SCAN 0.39 eV (18%). At the Si and Ge of a channel, its barriers counted from H₂ in the gas were on average 0.33 eV too low (21%), and its energies to free an H atom 0.48 eV too high (18%). Some of the measured barriers count from H₂ dissolved in the oxide, which could move that first error by 0.1 eV (6%) either way. Those are all in Si, SiGe, SiC or SiO₂, and no other material's, passivant's or step's energy was checked."], "members": [{"member": "−1", "note": "It breaks Si8–Si9. It forms Si9–H232. In r²SCAN the end lies under 0.03 eV below the top, and so is hardly a minimum. The hybrids' values are single points on r²SCAN's path. In HSE06, HISS and r²SCAN throughout the step a carrier stays in the stack's own bands, or on atoms further from the site, so the reacting atoms have another charge than the cell's, and the energies have no correction.", "HSE06": 1.99, "HISS": 2.14, "r²SCAN": 1.92}, {"member": "no added charge", "note": "It breaks Si8–Si9. It forms Si9–H232. In HSE06 and r²SCAN the end lies under 0.03 eV below the top, and so is hardly a minimum.", "HSE06": 1.99, "HISS": 2.14, "r²SCAN": 1.92, "RPBE": 1.85}], "agreement": {"margin": 0.05, "all methods": {"on_each_member's_sign": {"agree": 2, "disagree": 0}, "on_each_pair's_order": {"agree": 0, "disagree": 0, "too_close_to_tell": 1}}, "HISS against HSE06": {"on_each_member's_sign": {"agree": 2, "disagree": 0}, "on_each_pair's_order": {"agree": 0, "disagree": 0, "too_close_to_tell": 1}, "mean_difference": 0.15, "mean_absolute_difference_as_percent_of_the_mean_size": 7.5, "mean_absolute_difference_in_changes_between_members_as_percent_of_their_mean_size": null}, "r²SCAN against HSE06": {"on_each_member's_sign": {"agree": 2, "disagree": 0}, "on_each_pair's_order": {"agree": 0, "disagree": 0, "too_close_to_tell": 1}, "mean_difference": -0.07, "mean_absolute_difference_as_percent_of_the_mean_size": 3.5, "mean_absolute_difference_in_changes_between_members_as_percent_of_their_mean_size": null}}}]}